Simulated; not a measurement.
{"material": "amorphous Ge₁₉Si₈Te₆₆Se₇", "family": "selector and phase-change alloys", "design": {"base": "Te", "second": "Ge", "second_percent": 19, "third": "Se", "third_percent": 7, "fourth": "Si", "fourth_percent": 8}, "nominal_atomic_percent": {"Ge": 19.0, "Se": 7.0, "Si": 8.0, "Te": 66.0}, "method": "One cell of this glass, which learned potentials quenched from the melt and DFT then relaxed. One cell's values scatter about the glass's. The melts were cooled under a load, which was chosen to bring six trial glasses near their measured densities. So fast a quench leaves more disorder than a real glass has, and the composition may really crystallise or unmix. VASP then calculated the cells in r²SCAN+rVV10 at one k-point, without spin. A cell counts as relaxed if no force is over 0.15 eV/Å. A learned potential proposes how the ions follow a strain or a field, and directions in which it slides are pinned. That can leave one cell's modulus a fifth too high. The moduli are Voigt's averages, an upper bound. Neighbours are counted within 0.4 Å of the sum of their covalent radii but not across four-membered rings, and their means are over the atoms. The mean bond length averages each kind of bond's median. The formation energy is from the elements' crystals and molecules, whose runs had their own cutoff and k-meshes, with no correction. The electrons' responses are plain r²SCAN's. The spectrum is of independent electrons on a finer mesh, with the empty bands raised by HSE06's shift. Tauc's line is fitted where α is 100,000 to 400,000 per cm. The index is at 1550 nm, from that spectrum alone. The index leaves out the defects' absorption, below the Tauc gap or under 0.25 eV in r²SCAN. A nearly gapless cell's index can be a fifth from the others'.", "check_against_measurements": {"summary": "Against measurements on chalcogenide films and glasses, this method's mean error, and its root-mean-square error in a change, were: density 3% low and 4% (32 cases, and 1 with no value); Young's modulus 14% low and 20% (32 cases); index 7% high and 11% (18 cases); dielectric constant κ 4% high and 24% (8 cases, and 2 with no value); Tauc gap 22% low and 29% (27 cases). Over amorphous materials of all sorts, they were 1% high and 2% for 50 bond lengths, and 1% high and 13% for 53 coordination numbers. Between like materials the Tauc gap did no better than predicting no change. There were too few cases to judge dielectric constant κ. No formation energy or thermal conductivity was compared.", "properties": {"density": {"bar": "met", "least_change_taken_as_resolved": "10%"}, "Young's modulus": {"bar": "missed, with an error in a change of 20%, against a bar of 13% and 44% for predicting no change", "least_change_taken_as_resolved": "22%"}, "refractive index": {"bar": "missed, with an error in a change of 11%, against a bar of 3.5% and 22% for predicting no change", "least_change_taken_as_resolved": "13%"}, "mean bond length": {"bar": "missed, with an error in a change of 2.7% among films, against a bar of 2% and 22% for predicting no change", "least_change_taken_as_resolved": "4%"}, "mean coordination number": {"bar": "missed, with an error in a change of 13% (15% among films), against a bar of 10% and 69% for predicting no change", "least_change_taken_as_resolved": "17%"}}, "failed": {"Tauc gap, between like materials": "an error in a change of 29%, against a bar of 9% and 24% for predicting no change"}}, "atoms_in_the_cell": {"Ge": 19, "Se": 7, "Si": 8, "Te": 66}, "density_g_per_cm3": 5.109, "youngs_modulus_gpa": 21.444, "mean_coordination": 2.62, "mean_bond_length_angstrom": 2.627, "formation_energy_ev_per_atom": 0.019, "bulk_modulus_gpa": 15.361, "shear_modulus_gpa": 8.46, "failures": [], "structure_from_the_learned_potential": {"cubic_cell_side_angstrom": 15.129, "positions_angstrom": {"Ge": [[1.152, 3.435, 4.51], [7.62, 3.536, 7.969], [1.983, 6.101, 14.239], [6.493, 13.459, 14.447], [0.591, 7.41, 4.682], [7.732, 10.243, 5.136], [3.983, 0.972, 5.899], [2.845, 11.579, 0.664], [7.866, 1.386, 6.766], [12.165, 11.786, 11.858], [11.322, 4.221, 8.438], [8.411, 13.598, 11.305], [8.809, 5.518, 2.592], [13.46, 12.0, 1.868], [6.694, 9.296, 3.103], [12.209, 6.958, 10.843], [8.913, 13.194, 2.856], [0.708, 7.433, 8.736], [9.547, 5.371, 5.031]], "Se": [[1.833, 2.85, 2.108], [11.841, 12.937, 0.359], [8.99, 6.898, 12.866], [11.675, 6.588, 8.537], [15.099, 5.593, 0.288], [0.45, 2.043, 13.891], [4.432, 10.068, 3.489]], "Si": [[4.071, 5.609, 11.318], [4.053, 9.108, 5.518], [15.103, 0.579, 6.824], [13.667, 14.066, 14.667], [10.491, 8.344, 11.899], [0.161, 3.326, 0.683], [10.369, 5.51, 14.1], [13.435, 1.297, 14.297]], "Te": [[9.273, 3.628, 9.983], [7.376, 11.647, 12.731], [5.177, 3.003, 8.778], [11.323, 13.479, 5.873], [11.847, 1.904, 12.378], [3.825, 0.128, 1.813], [2.647, 11.619, 11.434], [12.915, 2.63, 1.254], [7.531, 10.224, 0.868], [5.164, 12.772, 1.483], [0.122, 13.265, 6.199], [6.112, 9.167, 6.935], [4.959, 11.881, 9.907], [9.858, 9.381, 6.462], [2.939, 14.286, 4.276], [9.42, 3.162, 14.374], [4.714, 8.036, 11.642], [14.514, 8.538, 6.743], [5.091, 15.07, 12.922], [12.443, 4.946, 12.654], [3.098, 6.778, 5.225], [7.255, 12.816, 4.882], [6.787, 6.922, 10.079], [8.335, 13.022, 8.725], [9.298, 9.71, 10.187], [1.332, 4.922, 8.273], [7.55, 0.861, 11.776], [10.832, 14.027, 12.165], [6.015, 4.348, 12.337], [11.02, 3.42, 5.949], [10.624, 15.013, 3.733], [4.011, 12.582, 7.378], [14.276, 1.578, 4.721], [11.039, 7.563, 4.811], [1.076, 9.234, 2.802], [0.128, 13.847, 1.506], [13.78, 0.512, 9.008], [5.762, 0.065, 7.663], [4.167, 5.689, 0.441], [12.411, 11.372, 4.195], [4.215, 9.476, 14.874], [7.503, 5.748, 6.613], [4.47, 3.212, 14.392], [2.169, 1.51, 7.718], [13.69, 3.385, 9.133], [11.53, 9.894, 13.585], [2.634, 13.329, 13.649], [8.384, 14.646, 0.69], [5.081, 2.924, 4.585], [7.505, 3.794, 1.166], [11.884, 11.02, 9.372], [10.805, 6.605, 1.256], [4.217, 5.688, 8.742], [14.539, 8.132, 10.913], [14.342, 5.3, 4.175], [1.943, 8.64, 13.516], [1.78, 4.881, 11.919], [10.011, 10.82, 2.469], [9.831, 0.124, 7.981], [14.635, 12.482, 8.79], [2.933, 8.911, 9.177], [14.49, 12.851, 12.551], [6.523, 6.736, 3.115], [2.216, 10.479, 6.72], [7.542, 1.601, 4.197], [14.024, 9.533, 1.152]]}}, "structure_relaxed_by_dft": {"cubic_cell_side_angstrom": 15.094, "positions_angstrom": {"Ge": [[1.154, 3.358, 4.415], [7.602, 3.6, 8.002], [1.921, 6.063, 14.237], [6.45, 13.495, 14.396], [0.663, 7.362, 4.707], [7.769, 10.214, 5.07], [4.016, 1.045, 5.836], [2.785, 11.525, 0.624], [7.913, 1.523, 6.698], [12.305, 11.839, 11.803], [11.261, 4.154, 8.521], [8.311, 13.728, 11.236], [8.759, 5.468, 2.579], [13.461, 11.823, 2.037], [6.664, 9.16, 3.113], [12.156, 6.966, 10.821], [8.896, 13.169, 2.811], [0.709, 7.461, 8.782], [9.47, 5.334, 5.052]], "Se": [[1.71, 2.794, 1.989], [11.892, 12.75, 0.463], [8.895, 7.139, 12.825], [11.853, 6.47, 8.499], [14.942, 5.563, 0.25], [0.286, 2.0, 13.738], [4.458, 10.069, 3.519]], "Si": [[3.981, 5.606, 11.273], [4.06, 9.102, 5.536], [15.077, 0.594, 6.829], [13.72, 13.896, 14.77], [10.463, 8.42, 11.742], [0.025, 3.293, 0.577], [10.251, 5.691, 14.001], [13.347, 1.078, 14.272]], "Te": [[9.23, 3.65, 10.067], [7.44, 11.7, 12.684], [5.135, 2.996, 8.692], [11.273, 13.279, 5.815], [11.842, 1.126, 12.17], [3.737, 0.174, 1.736], [2.748, 11.583, 11.401], [12.725, 2.59, 1.111], [7.516, 10.02, 0.828], [5.07, 12.77, 1.442], [0.076, 13.257, 6.199], [6.151, 9.2, 6.923], [5.014, 11.933, 9.858], [9.879, 9.316, 6.44], [2.909, 14.362, 4.222], [9.298, 3.356, 14.188], [4.63, 8.04, 11.605], [14.55, 8.564, 6.743], [4.994, 15.075, 12.874], [12.249, 4.999, 12.573], [3.181, 6.745, 5.231], [7.224, 12.79, 4.798], [6.72, 6.848, 10.088], [8.523, 13.102, 8.709], [9.36, 9.894, 10.082], [1.349, 4.975, 8.273], [7.504, 0.98, 11.868], [10.586, 13.771, 12.673], [5.971, 4.427, 12.292], [10.979, 3.381, 6.03], [10.76, 14.832, 3.641], [4.045, 12.596, 7.325], [14.2, 1.585, 4.732], [11.016, 7.496, 4.758], [1.174, 9.066, 2.729], [0.147, 13.697, 1.689], [13.842, 0.486, 9.079], [5.814, 0.154, 7.623], [4.087, 5.648, 0.48], [12.359, 11.114, 4.288], [4.238, 9.49, 14.816], [7.62, 5.912, 6.829], [4.408, 3.192, 14.319], [2.183, 1.567, 7.658], [13.565, 3.244, 9.321], [11.661, 9.86, 13.422], [2.582, 13.372, 13.588], [8.316, 14.711, 0.724], [5.132, 3.014, 4.517], [7.382, 3.918, 0.976], [12.11, 11.225, 9.261], [10.698, 6.657, 1.233], [4.144, 5.718, 8.708], [14.47, 8.218, 10.929], [14.338, 5.252, 4.339], [1.941, 8.61, 13.495], [1.681, 4.874, 11.914], [9.858, 10.729, 2.347], [9.901, 0.253, 7.844], [14.885, 12.325, 8.788], [2.956, 8.953, 9.123], [14.616, 12.835, 12.588], [6.426, 6.609, 3.229], [2.203, 10.492, 6.69], [7.507, 1.583, 4.131], [13.983, 9.36, 1.267]]}}, "run_times": ["melt and quench on a learned NEP in LAMMPS, and an anneal on PET-MAD-S 1.6, 6 runs (100 atoms): 650 to 1,450 s each on 4 vCPUs (AMD EPYC, Intel Xeon).", "r²SCAN+rVV10 relaxation in VASP, 6 runs (100 atoms): 774 to 1,945 s each on 16 vCPUs (AMD EPYC, Intel Xeon).", "r²SCAN response to a field in VASP, with no result, 2 runs: 108 to 127 s each on 16 vCPUs (AMD EPYC).", "r²SCAN+rVV10 elastic constants in VASP, 6 runs (100 atoms): 774 to 2,147 s each on 16 vCPUs (AMD EPYC, Intel Xeon).", "HSE06 levels in VASP, 4 runs (100 atoms): 223 to 346 s each on 16 vCPUs (AMD EPYC).", "r²SCAN optical spectrum in VASP, 4 runs (100 atoms): 644 to 1,022 s each on 16 vCPUs (AMD EPYC, Intel Xeon).", "r²SCAN response to a field in VASP, 2 runs (100 atoms): 1,633 to 3,252 s each on 16 vCPUs (AMD EPYC, Intel Xeon).", "r²SCAN+rVV10 force constants in VASP, 2 runs (100 atoms): 645 to 669 s each on 16 vCPUs (AMD EPYC, Intel Xeon)."]}